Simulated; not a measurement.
{"formula": "LiCuScF6", "space_group": "P4_2nm", "property": "magnetic ground state among collinear orders", "method": {"name": "r²SCAN+U (U = 3 eV on Cu)", "program": "dft", "known_error": "It can choose the wrong order, or give one to a crystal that really has none, and on three antiferromagnets of divalent Cu in our tests, r²SCAN with a U made the strongest coupling 1.3 to 1.9 times the measured one. Its competing phases and elements may have used any of our builds. Put on one zero, their energies agreed within 0.13 meV per atom in nine of ten, but about one magnetic run in fifty ended in another state."}, "notes": ["The moments are spins alone, and a site's is that within a sphere whose radius is about 0.4 of its atom's shortest bond.", "A label such as F3 counts that element's sites, in the structure's order.", "In our tests on five chlorides and bromides, the gap in r²SCAN with a U was up to 1.5 eV too narrow. We have tested no fluoride, whose gap may be several eV too narrow."], "caution": "Some of these results are doubtful; see the notes after them.", "values": {"magnetic_order": "antiferromagnetic", "kind_of_order_is_decided_in_this_method": true, "net_moment_μB_per_formula_unit": 0.0, "site_moments_μB": {"Cu": [0.83, -0.83], "F3": [0.04, -0.04]}, "list_of_orders": [{"order": "the ground state's order (spins opposed in half of the Cu–Cu pairs at 4.66 Å and half at 5.77 Å)", "energy_meV_per_magnetic_atom": -0.5}, {"order": "parallel spins", "energy_meV_per_magnetic_atom": 0}, {"order": "spins opposed in all of the Cu–Cu pairs at 4.66 Å and half at 5.77 Å", "energy_meV_per_magnetic_atom": 0.0}, {"order": "spins opposed in none of the Cu–Cu pairs at 4.66 Å and half at 5.77 Å", "energy_meV_per_magnetic_atom": 0.0}]}, "structure": {"cell": {"a": 4.659, "c": 9.481}, "sites": [["Li", "2a", 0, 0, 0], ["Cu", "2a", 0, 0, 0.3266], ["Sc", "2a", 0, 0, 0.659], ["F", "4c", 0.2, 0.2, 0.4985], ["F", "4c", 0.198, 0.198, 0.1591], ["F", "4c", 0.2085, 0.2085, 0.8224]], "relaxed_in": "r²SCAN+U (U = 3 eV on Cu)", "starting_structure": "a calculated one from the Alexandria database"}, "ground_state": {"method": "r²SCAN+U", "program": "dft", "energy_above_hull_meV_per_atom": 22}, "notes_on_the_results": {"notes": ["By their coarse meshes of k-points, the list's energies can be several meV off.", "The lowest orders that were compared lie within 1 meV per magnetic atom of each other, so in this method the crystal would order only below about 10 K, if at all, unless other pairs of spins couple more strongly.", "Spins are opposed in half of the Cu–Cu pairs at 4.66 Å and in half at 5.77 Å. The spins form (100) layers 2.3 Å apart, two up and two down.", "This is the lowest state found from eight collinear starts. The list's distances and energies, per Cu, are from rougher runs with fewer k-points, on the structure relaxed from parallel spins. With the full k-points, and relaxed only where that promised a gain, this state lies 0.5 meV per Cu below parallel spins. Relaxing this order promised next to no gain, so its structure is the one to which the parallel start relaxed. The list leaves out further states, from 0.0 up.", "The electrons with a U may settle in several states, and this is the lowest that a search found in this cell."]}}